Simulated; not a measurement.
{"formula": "MgPt3O6", "space_group": "Cmmm", "property": "point defect", "of": {"defect": "Mg vacancy"}, "method": {"name": "HSE06 supercell at one k-point, with the atoms held where r²SCAN left them after a search in PBEsol, and corrected for its size", "program": "VASP 6.6.1, with our DFT code for the band gap and the permittivities, and pydefect 0.10.1 for the correction", "known_error": "This sort of defect wasn't checked systematically, but donors' levels deeper than 0.1 eV were 0.3 eV from measured ones on average, and anion vacancies' 0.5 eV."}, "notes": ["Charges from +2 to −2 were calculated, in a supercell of 80 atoms whose images lie 9.5 Å apart. There, at one k-point, VASP relaxed 16 defect structures with PBEsol, and then, with r²SCAN, the best at each charge that the defect held. A relaxation stops, often at its first step in the second functional, once it is predicted to gain under 4 meV more in the first or 8 meV in the second, and that gain is counted. One that runs out of steps may have up to 50 meV left. The size correction (after Kumagai and Oba) uses a static permittivity of 12.2 to 18.6 by axis.", "This method can miss carriers that trap themselves on low-spin Co in its oxides, so it may miss one on Pt here, and a shallow level may in truth be deep.", "A shallow level's depth isn't the hybrid's own, since the model takes its mass and permittivity from the study in r²SCAN."], "caution": "Some of these results are doubtful; see the notes after them.", "values": {"host_band_gap_eV": 1.33, "stable_charges": [0, -1, -2], "further_charges_may_be_stable": true, "transition_levels": [{"charges": "0/-1", "above_valence_band_eV": 0.06, "below_conduction_band_eV": 1.28, "kind": "shallow acceptor"}, {"charges": "-1/-2", "above_valence_band_eV": 0.23, "below_conduction_band_eV": 1.1, "kind": "shallow acceptor"}]}, "structure": {"cell": {"a": 7.094, "b": 9.909, "c": 3.187}, "sites": [["Mg", "2a", 0, 0, 0], ["Pt", "2b", 0.5, 0, 0], ["Pt", "4f", 0.25, 0.25, 0.5], ["O", "4j", 0, 0.1482, 0.5], ["O", "8p", 0.2129, 0.3727, 0]], "relaxed_in": "r²SCAN", "starting_structure": "a calculated one from the Materials Project"}, "ground_state": {"method": "r²SCAN", "program": "our DFT code", "energy_above_hull_meV_per_atom": 0, "magnetic_order": "none"}, "notes_on_the_results": {"notes": ["VASP then ran HSE06 on two of the defect's structures and on the perfect cell, with the atoms held. Those are the states that were stable in r²SCAN or might become so, and the hybrid hasn't tested any other charge. The valence-band top is the perfect cell's highest level, moved by r²SCAN's step from its k-point to the true top, and the gap of 1.3 eV is HSE06's by our DFT code. These values leave out spin–orbit coupling, which narrows the ground state's gap by 0.04 eV.", "As the Fermi level rises through the gap, the defect's charge goes from 0 to −1, then −2. (0/−1) is shallow: no deeper state of its hole was found, and a hydrogen-like model with a calculated band mass of 0.82 free-electron masses binds it by roughly 0.057 eV. (−1/−2) is shallow: no deeper state of its hole was found, and a hydrogen-like model with a calculated band mass of 0.82 free-electron masses binds it by roughly 0.23 eV. No positive state was found to be stable in the gap.", "Counting from the valence-band top, the study from r²SCAN's energies, in the same gap, has (0/−1) shallow, about 0.057 eV from its own band's edge by a hydrogen-like model; (−1/−2) shallow, about 0.23 eV from its own band's edge by a hydrogen-like model.", "At a charge of −2, its 8 nearest O (at first 2.17 to 2.40 Å away) move about 0.1 Å outwards.", "The study in r²SCAN has these doubts, which the hybrid hasn't tested. Two or more of the vacancy's holes can bond the anions around it in many ways, and the search began from few of those. In our tests on cations' vacancies a wider one lowered some states by over 1 eV, and changed the stable charges of 25 of 38, mostly by adding a positive one low in the gap. So at the charges that hold that many holes the energy may be too high, and a stable charge or a level may be missing or wrong.", "The remaining notes are on the crystal's structure and ground state.", "In our tests on compounds of Rh, Ir, Pd, Pt or Au with oxygen or a halogen, so narrow a gap in r²SCAN was typically 45 to 65% narrower than HSE06's, which may itself be too wide."]}, "run_times": {"this_property": ["Our DFT code, r²SCAN single point (10 atoms, 105 k-points): 5 s on 4 vCPUs (Intel Xeon).", "Our DFT code, HSE06 single point with band energies (10 atoms, 150 k-points, bands at 5 k-points): 49 s on 16 vCPUs (Intel Xeon).", "Our DFT code, r²SCAN single point with band energies (10 atoms, 150 k-points, bands at 4 k-points): 10 s on 4 vCPUs (Intel Xeon).", "Our DFT code, r²SCAN DFPT Γ-point phonons, permittivity and Born charges with their ground state (10 atoms, 336 k-points, 1,344-point k-mesh for the field's response in a reduced basis): 13 min on 16 vCPUs (Intel Xeon).", "pydefect, finite-size charge corrections, 18 runs: 2 to 3 s each on 4 vCPUs (AMD EPYC), summing to 40 s.", "Its runs, timed or not, include those on the perfect crystal, and the semilocal search for the defect's structures."]}}